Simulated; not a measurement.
{"formula": "Y3AuN", "space_group": "Cmcm", "property": "magnetic ground state among collinear orders", "method": {"name": "r²SCAN", "program": "dft", "known_error": "On metals with no moment on V to Ni or in an f shell in our tests, it told rightly whether a magnet has a net moment or is an antiferromagnet in 4 of 7, gave moments to 7 of 18 that have no magnetic order, and made weak magnets' moments several times too large. Its competing phases and elements may have used any of our builds. Put on one zero, their energies agreed within 0.13 meV per atom in nine of ten, but about one magnetic run in fifty ended in another state."}, "notes": ["The moments are spins alone, and a site's is that within a sphere whose radius is about 0.4 of its atom's shortest bond.", "A label such as Y1 counts that element's sites, in the structure's order.", "The values with spin–orbit coupling rest on a further run, with no atom moved and the spins started along c. All the others leave it out.", "The polarisation is averaged over about 0.1 eV.", "r²SCAN can give a metal moments that are too large, or that the real one lacks, and can choose the wrong order."], "caution": "Some of these results are doubtful; see the notes after them.", "structure": {"cell": {"a": 3.586, "b": 12.611, "c": 9.512}, "sites": [["Y", "4c", 0, 0.0581, 0.25], ["Y", "8f", 0, 0.3752, 0.0581], ["Au", "4c", 0, 0.7484, 0.25], ["N", "4a", 0, 0, 0]], "relaxed_in": "r²SCAN", "starting_structure": "a calculated one from the Alexandria database"}, "values": {"magnetic_order": "ferromagnetic", "kind_of_order_is_decided_in_this_method": false, "net_moment_μB_per_formula_unit": 1.17, "magnetisation_T": 0.13, "site_moments_μB": {"Y1": 0.14, "Y2": 0.08, "Au": 0.04}, "spin_polarisation_at_fermi_level_percent": 22, "with_spin_orbit": {"net_spin_moment_μB_per_formula_unit": 1.03}, "without_it_on_the_same_k_points": {"net_spin_moment_μB_per_formula_unit": 1.04}, "list_of_orders": [{"order": "parallel spins", "energy_meV_per_magnetic_atom": 0}, {"order": "no moments", "energy_meV_per_magnetic_atom": 25}]}, "ground_state": {"method": "r²SCAN", "program": "dft", "energy_above_hull_meV_per_atom": 64}, "notes_on_the_results": {"notes": ["A rougher run with slight opposed spins ended close enough in energy to parallel spins that those may not be the lowest, so the kind of order isn't decided.", "By their coarse meshes of k-points, the list's energies can be several meV off.", "The pairs that N bridges at over 140° are Y–N–Y at 4.90 Å (180°) and 4.98 Å (180°).", "This is the lowest state found from seven collinear starts. The list's distances and energies, per Y, are from rougher runs with fewer k-points, on the structure relaxed from parallel spins. With the two compared states relaxed and with the full k-points, the best other state lies 20 meV per Y higher. Most of the moment lies outside the spheres of the atoms that count as magnetic, so these energies aren't couplings between those atoms' spins. One rougher run, whose opposed spins are slight within the atomic spheres, ended 6.8 meV per Y above parallel spins, and isn't counted among the other states. So parallel spins may lead by less or not at all."]}}